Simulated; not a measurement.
{"formula": "ZrPd7Sn2", "space_group": "I4/mmm", "property": "Mössbauer parameters", "of": {"nucleus": "119Sn"}, "method": {"name": "r²SCAN", "program": "dft", "known_error": "In our tests its isomer shifts missed 27 measured ones by 0.12 mm/s on average, and its splittings were typically a quarter off, and too large for tin(II)."}, "notes": ["The parameters are for atoms at rest. Velocities are for the γ ray of 23.87 keV. The splitting has the sign of eQVzz, for the excited level's tabulated quadrupole moment Q of −132 mb (Stone, IAEA, INDC(NDS)-0833, 2021).", "The isomer shift is against CaSnO₃ or SnO₂, from the density at the nucleus by a straight line that is fitted to the measured shifts of 27 sites. How well it ranks similar crystals hasn't been tested.", "Spin–orbit coupling is left out, which can move the gradients at and beside Sn. In our tests it moved some heavy elements' by next to nothing, and Bi's in Bi₂Se₃ by over half."], "structure": {"cell": {"a": 4.028, "c": 22.095}, "sites": [["Zr", "2a", 0, 0, 0], ["Pd", "2b", 0, 0, 0.5], ["Pd", "4d", 0, 0.5, 0.25], ["Pd", "8g", 0, 0.5, 0.0889], ["Sn", "4e", 0, 0, 0.3298]], "relaxed_in": "r²SCAN", "starting_structure": "a calculated one from the Alexandria database"}, "values": {"sites": {"Sn": {"isomer_shift_mm_per_s": 1.75, "quadrupole_splitting_mm_per_s": 0.64, "Vzz_1e21_V_per_m2": -7.66, "asymmetry": 0, "Vzz_axis": "along c"}}}, "ground_state": {"method": "r²SCAN", "program": "dft", "energy_above_hull_meV_per_atom": 67, "magnetic_order": "none"}, "notes_on_the_results": {"notes": ["By Löwdin's projections, Sn's valence shell holds 1.43 s and 2.68 p electrons, of which the p orbital along the axis of Vzz holds 0.96 electrons, and the two across it 0.86 each on average. These counts move charge from anions to cations, so they compare only between sites with like neighbours, and to about 0.03 electron. In our tests an imbalance of under 0.2 electron followed the gradient poorly. In a few test crystals an s electron was worth about +3.6 mm/s of shift, and a p electron −0.4."]}, "run_times": {"this_property": ["r²SCAN single point with electric field gradients (10 atoms, 2,304 k-points): 14 s on 16 vCPUs (AMD EPYC).", "r²SCAN single point with electric field gradients (10 atoms, 1,024 k-points): 20 s on 4 vCPUs (AMD EPYC).", "r²SCAN single point (10 atoms, 576 k-points): 19 s on 4 vCPUs (AMD EPYC).", "Together these used 6.3 vCPU-minutes."]}}